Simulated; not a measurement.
{"film": "amorphous Ga–Zn oxide (Ga:Zn = 1:2)", "defect": "none", "method": "Plane-wave PAW DFT in VASP 6.6.1, with the potentials In_d, Ga_d_GW, Zn, O and H, at 450 eV, in a periodic amorphous cell of about 72 metal atoms, made self-consistent at the one k-point (¼, ¼, ¼). Each run begins with a rough one in PBEsol, which in a charged cell gives a BRMIX warning, as it starts from neutral atoms. Every run is a single point at a structure that r²SCAN relaxed in our DFT code, in a cell that a learned potential had quenched. r²SCAN and LAK are meta-GGAs, and HSE06 is a screened hybrid. A shift is a core electron's binding energy, as XPS sees it, less its element's mean in the perfect cell. An initial-state shift has no hole, and is that of the depth of r²SCAN's 1s level, for the metals too. A shift with the hole comes from the cost in total energy of taking an electron from one atom's O 1s, In 3d, Ga 2p or Zn 2p shell and out of the cell, while the valence electrons relax, without spin, and the atoms and the other core electrons are held. That cost less the 1s level's depth is set against its mean over eight O, or two atoms of that metal, drawn at random from the perfect cell, and the difference is added to the initial-state shift. So a cell's drawn atoms of one element have the same mean shift in every method, and the methods' agreement on the metals is partly by construction. The crystals were relaxed in r²SCAN in VASP, and then run likewise. In, Ga and Zn count as bonded to O within 2.65, 2.35 and 2.5 Å, and to H within 2.45, 2.2 and 2.25, and H to O within 1.3.", "film's_making": "The film is modelled by 7 cubic, periodic and stoichiometric cells of 156 atoms, with no surface and no hydrogen of their own. A learned potential cooled each from a melt, at 30 K/ps from 1,900 to 700 K, at no pressure. Most compositions were cooled more slowly, but those like this one then tend to crystallise. 1 more of this film's cells was dropped for beginning to crystallise. r²SCAN relaxed the cells to zero pressure, though a cube keeps a shear stress of about 1 GPa, and aged them: it put a vacancy (neutral, and +2) or a proton at each O, or a hydride beside each metal atom, relaxed, undid that and relaxed again, and kept any form that was over 0.04 eV lower with no O–O or metal–metal bond. A wider search can still find lower ones. A sputtered or ALD film isn't made so, and its structure may differ.", "known_errors": "An initial-state shift can have the wrong sign beside a defect: in our first 450 or so defects, r²SCAN's hole added 0.4 to 1.0 eV at a hydroxyl, and took 0.3 to 1.0 eV from a metal with trapped electrons, 0.2 ± 0.1 from a hydride's metal and 0.1 ± 0.2 from an O beside a vacancy. Beside a charged defect that was alone, with no free carriers, the shifts would be roughly 0.2 eV higher for each positive charge and lower for each negative one, which can be 100% of them, and that isn't added. The few drawn atoms leave the zero of the shifts with a hole unsure by about 0.04 eV, or 8% of a shift of 0.5 eV. In five defects' cells, a cutoff of 600 eV or four k-points moved r²SCAN's shifts by at most 0.01 eV, or 2% of their mean size. Between gases, such shifts were within about 5% of those of PySCF with all electrons, though each metal had only two or three gases. No larger cell was tried, and no second code has repeated a film.", "lab_check": "Against hydroxyls' measured O 1s shifts in eight crystalline hydroxides and oxyhydroxides, r²SCAN's were 14% (0.16 eV) off on average, mostly too small, which passes our bar of 25%. LAK's and HSE06's were 12% off. In amorphous InGaZnO₄, ZnGa₂O₄ and ZnAl₂O₄, seven separations of O 1s from a metal's line, less the same in that metal's own oxide, were 92% (0.23 eV) off in r²SCAN, which misses that bar, though the sources themselves scatter by 0.1 to 0.3 eV. The shifts of metal–metal bonds in GaSe and InSe had the right sign and were 33% too small, but are too few for a test. No shift at a vacancy or a hydride was checked.", "series": "XPS shifts: perfect cells of amorphous Ga–Zn oxide (Ga:Zn = 1:2)", "cell": {"name": "cell 1", "atoms": "Ga24 Zn48 O84", "side_Å": 12.56, "film's_density_g/cm³": 5.14}, "atoms": [{"line": "Ga 2p of atom 15", "neighbours": "O at 1.89, 1.90, 1.91, 1.96 and 2.12 Å; nearest metal Zn at 2.83 Å", "initial-state_shift_in_r²SCAN_eV": 0.15, "shift_with_the_hole_eV": {"r²SCAN": 0.12, "LAK": 0.15, "HSE06": 0.13}}, {"line": "Ga 2p of atom 18", "neighbours": "O at 1.84, 1.84, 1.85 and 1.86 Å; nearest metal Zn at 2.76 Å", "initial-state_shift_in_r²SCAN_eV": -0.07, "shift_with_the_hole_eV": {"r²SCAN": -0.05, "LAK": -0.07, "HSE06": -0.05}}, {"line": "Zn 2p of atom 28", "neighbours": "O at 1.92, 1.94, 2.01 and 2.02 Å; nearest metal Zn at 2.74 Å", "initial-state_shift_in_r²SCAN_eV": 0.37, "shift_with_the_hole_eV": {"r²SCAN": 0.34, "LAK": 0.33, "HSE06": 0.35}}, {"line": "Zn 2p of atom 47", "neighbours": "O at 1.95, 2.02, 2.05 and 2.05 Å; nearest metal Zn at 2.77 Å", "initial-state_shift_in_r²SCAN_eV": 0.14, "shift_with_the_hole_eV": {"r²SCAN": 0.17, "LAK": 0.18, "HSE06": 0.16}}, {"line": "O 1s of atom 89", "neighbours_(and_how_many_O_each_metal_has)": "Ga at 1.87 Å (4 O), Zn at 1.97 Å (4 O), Zn at 2.00 Å (4 O), Zn at 2.17 Å (4 O)", "initial-state_shift_in_r²SCAN_eV": 0.67, "shift_with_the_hole_eV": {"r²SCAN": 0.54, "LAK": 0.55, "HSE06": 0.57}}, {"line": "O 1s of atom 98", "neighbours_(and_how_many_O_each_metal_has)": "Ga at 1.87 Å (4 O), Zn at 1.95 Å (4 O), Zn at 2.01 Å (4 O), Zn at 2.05 Å (4 O)", "initial-state_shift_in_r²SCAN_eV": 0.46, "shift_with_the_hole_eV": {"r²SCAN": 0.46, "LAK": 0.45, "HSE06": 0.48}}, {"line": "O 1s of atom 122", "neighbours_(and_how_many_O_each_metal_has)": "Zn at 1.93 Å (4 O), Zn at 1.95 Å (4 O), Zn at 2.00 Å (4 O), Zn at 2.13 Å (4 O)", "initial-state_shift_in_r²SCAN_eV": 0.11, "shift_with_the_hole_eV": {"r²SCAN": -0.08, "LAK": -0.1, "HSE06": -0.1}}, {"line": "O 1s of atom 132", "neighbours_(and_how_many_O_each_metal_has)": "Ga at 1.89 Å (4 O), Ga at 1.90 Å (5 O), Zn at 2.01 Å (4 O), Zn at 2.45 Å (5 O)", "initial-state_shift_in_r²SCAN_eV": 0.01, "shift_with_the_hole_eV": {"r²SCAN": 0.0, "LAK": 0.0, "HSE06": -0.01}}, {"line": "O 1s of atom 133", "neighbours_(and_how_many_O_each_metal_has)": "Ga at 1.81 Å (4 O), Zn at 1.92 Å (4 O), Zn at 1.94 Å (4 O)", "initial-state_shift_in_r²SCAN_eV": -0.76, "shift_with_the_hole_eV": {"r²SCAN": -0.76, "LAK": -0.79, "HSE06": -0.81}}, {"line": "O 1s of atom 135", "neighbours_(and_how_many_O_each_metal_has)": "Ga at 1.84 Å (4 O), Ga at 1.84 Å (4 O), Zn at 1.96 Å (4 O)", "initial-state_shift_in_r²SCAN_eV": 0.05, "shift_with_the_hole_eV": {"r²SCAN": 0.21, "LAK": 0.2, "HSE06": 0.21}}, {"line": "O 1s of atom 136", "neighbours_(and_how_many_O_each_metal_has)": "Ga at 1.84 Å (4 O), Ga at 1.92 Å (4 O), Zn at 1.97 Å (4 O), Zn at 2.42 Å (5 O)", "initial-state_shift_in_r²SCAN_eV": 0.31, "shift_with_the_hole_eV": {"r²SCAN": 0.33, "LAK": 0.35, "HSE06": 0.34}}, {"line": "O 1s of atom 147", "neighbours_(and_how_many_O_each_metal_has)": "Ga at 1.83 Å (4 O), Ga at 1.83 Å (4 O), Ga at 2.08 Å (5 O)", "initial-state_shift_in_r²SCAN_eV": 0.09, "shift_with_the_hole_eV": {"r²SCAN": 0.23, "LAK": 0.27, "HSE06": 0.26}}], "initial-state_shifts_of_all_its_atoms_in_r²SCAN_eV": {"Ga": {"atoms": 24, "standard_deviation": 0.24, "least": -0.61, "most": 0.41, "mean_by_neighbours,_where_three_or_more_have_them": {"the 21 with 4 O": 0.0, "the 3 with 5 O": 0.01}}, "Zn": {"atoms": 48, "standard_deviation": 0.29, "least": -0.78, "most": 0.7, "mean_by_neighbours,_where_three_or_more_have_them": {"the 41 with 4 O": 0.03, "the 6 with 5 O": -0.18}}, "O": {"atoms": 84, "standard_deviation": 0.4, "least": -0.92, "most": 1.04, "mean_by_neighbours,_where_three_or_more_have_them": {"the 14 with Ga2Zn": 0.13, "the 8 with Ga2Zn2": 0.24, "the 4 with Ga3": 0.27, "the 19 with GaZn2": -0.36, "the 24 with GaZn3": 0.2, "the 3 with Zn3": -0.69, "the 12 with Zn4": -0.06}}}, "mean_binding_energy_of_O_1s_less_a_metal_line's,_less_the_same_in_its_crystalline_oxide_eV": {"Ga 2p, against β-Ga₂O₃": {"r²SCAN": -0.09, "LAK": -0.1, "HSE06": -0.09}, "Zn 2p, against ZnO": {"r²SCAN": -0.19, "LAK": -0.18, "HSE06": -0.18}}, "mean_seconds_for_one_hole_on_16_vCPUs,_with_the_last_two_starting_from_r²SCAN's_orbitals": {"the start in PBEsol": 229, "r²SCAN": 273, "LAK": 286, "HSE06": 2321}, "run_times": ["r²SCAN ground state, with core levels and field gradients, in VASP (156 atoms): 458 s on 16 vCPUs (AMD EPYC).", "single points with a core hole in r²SCAN, then LAK, then HSE06, in VASP, 12 runs (156 atoms): 2,196 to 3,765 s each on 16 vCPUs (AMD EPYC, Intel Xeon).", "LAK ground state, with core levels and field gradients, in VASP (156 atoms): 1,001 s on 16 vCPUs (AMD EPYC).", "HSE06 ground state, with core levels and field gradients, in VASP (156 atoms): 2,397 s on 16 vCPUs (Intel Xeon)."]}